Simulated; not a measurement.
{"formula": "Ba3Sr5", "space_group": "Cmmm", "property": "electric field gradients and quadrupole couplings", "method": {"name": "r²SCAN", "program": "dft", "known_error": "In our tests on 74 crystals, 83 quadrupole couplings of various elements lay typically 10% from the measured ones, and within 25% four times in five, though small ones can be far off."}, "notes": ["The gradients are for atoms at rest. Vzz is the tensor's principal value of largest size. A coupling is the size of eQVzz/h, for the isotope's tabulated quadrupole moment Q (Stone, IAEA, INDC(NDS)-0833, 2021). A site's number counts its element's sites in the structure's order."], "caution": "Some of these results are doubtful; see the notes after them.", "values": {"sites": {"Ba1": {"Vzz_1e21_V_per_m2": -0.89, "asymmetry": 0.69, "Vzz_axis": "along a", "isotope": "137Ba", "quadrupole_coupling_size_MHz": 5.06, "highest_NQR_line_MHz": 2.73}, "Ba2": {"Vzz_1e21_V_per_m2": -0.22, "asymmetry": 0.99, "isotope": "137Ba", "quadrupole_coupling_size_MHz": 1.23, "highest_NQR_line_MHz": 0.711}, "Sr1": {"Vzz_1e21_V_per_m2": -0.56, "asymmetry": 0.22, "isotope": "87Sr", "quadrupole_coupling_size_MHz": 4.14, "highest_NQR_line_MHz": 0.687}, "Sr2": {"Vzz_1e21_V_per_m2": -0.82, "asymmetry": 0.15, "isotope": "87Sr", "quadrupole_coupling_size_MHz": 6.02, "highest_NQR_line_MHz": 1.0}, "Sr3": {"Vzz_1e21_V_per_m2": -0.09, "asymmetry": 0.22, "isotope": "87Sr", "quadrupole_coupling_size_MHz": 0.662, "highest_NQR_line_MHz": 0.11}}}, "structure": {"cell": {"a": 12.53, "b": 12.6, "c": 6.145}, "sites": [["Ba", "2a", 0, 0, 0], ["Ba", "4j", 0, 0.2533, 0.5], ["Sr", "2b", 0.5, 0, 0], ["Sr", "4e", 0.25, 0.25, 0], ["Sr", "4h", 0.2537, 0, 0.5]], "relaxed_in": "r²SCAN", "starting_structure": "a calculated one from the Alexandria database"}, "ground_state": {"method": "r²SCAN", "program": "dft", "energy_above_hull_meV_per_atom": 33, "magnetic_order": "none"}, "notes_on_the_results": {"notes": ["At Ba2, a coarser mesh of k-points changes the gradient by 7%.", "At Sr1, Sr2 and Sr3, a coarser mesh of k-points may change the gradient by up to a quarter, or by 0.04 × 10²¹ V/m² where it is small.", "Where the asymmetry is near 1, Vzz's sign and axis say little.", "The remaining notes are on the crystal's structure and ground state.", "Started from a learned potential's guess instead, DFT relaxes the crystal into another form, with space group Cmmm and 58.83 Å³ per atom, which is 6 meV per atom lower.", "The crystal lies 33 meV per atom above another structure of this formula, one from Alexandria in space group Cmmm too, with much the same sites but 4% smaller in volume."]}, "run_times": {"this_property": ["r²SCAN single point with electric field gradients, 2 runs (8 atoms): 12 s (384 k-points) and 27 s (900 k-points) on 16 vCPUs."]}}